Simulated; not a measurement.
{"formula": "ZnNiP2O7", "space_group": "P-1", "property": "electric field gradients and quadrupole couplings", "method": {"name": "r²SCAN+U (U = 2.4 eV on Ni)", "program": "our DFT code", "known_error": "In our tests on 74 crystals, none a known magnet or with a U, 83 quadrupole couplings lay typically 10% from the measured ones, but small ones can be far off, and in four salts with nearly degenerate d orbitals Fe's Mössbauer splittings were mostly 1.6 to 3 times too large."}, "notes": ["The gradients are for atoms at rest. Vzz is the tensor's principal value of largest size. A coupling is the size of eQVzz/h, for the isotope's tabulated quadrupole moment Q (Stone, IAEA, INDC(NDS)-0833, 2021). A site's number counts its element's sites in the structure's order.", "The gradient at Ni is less sure than the known error says. In our repeats of gradients over 0.3 × 10²¹ V/m² that passed our other checks, our DFT code's and VASP's sizes differed by over a quarter at 17 of 48 sites of Ni and 12 of 44 of Ir, against 4% of all others.", "The gradients are those of the magnetic state, whose order, uneven filling of the orbitals or slight distortion can give a site a gradient or an asymmetry that the structure's symmetry forbids. Where it makes a site's atoms differ, the largest is given. An NQR line leaves out the hyperfine field of that order, which would split it.", "The remaining notes are on the crystal's structure and ground state.", "In our tests on oxides of divalent Mn or Ni, the gap in r²SCAN with a U was mostly too narrow, by up to 1.8 eV.", "r²SCAN+U can choose the wrong magnetic order, or give one to a crystal that really has none."], "caution": "Some of these results are doubtful; see the notes after them.", "structure": {"cell": {"a": 5.489, "b": 6.316, "c": 7.317, "alpha": 82.45, "beta": 87.28, "gamma": 71.86}, "sites": [["Zn", "2i", 0.1785, 0.3452, 0.3424], ["Ni", "2i", 0.2354, 0.8379, 0.8037], ["P", "2i", 0.2699, 0.8046, 0.3901], ["P", "2i", 0.3083, 0.3134, 0.9058], ["O", "2i", 0.1098, 0.0463, 0.3272], ["O", "2i", 0.1099, 0.6457, 0.4289], ["O", "2i", 0.1395, 0.5494, 0.8334], ["O", "2i", 0.1902, 0.1324, 0.889], ["O", "2i", 0.4058, 0.3082, 0.0993], ["O", "2i", 0.4383, 0.7225, 0.2179], ["O", "2i", 0.438, 0.7923, 0.5545]], "relaxed_in": "r²SCAN+U (U = 2.4 eV on Ni)", "starting_structure": "a calculated one from the Materials Project"}, "values": {"sites": {"Zn": {"Vzz_1e21_V_per_m2": -4.05, "asymmetry": 0.67, "Vzz_axis": "towards a neighbouring O", "isotope": "67Zn", "quadrupole_coupling_size_MHz": 12.0, "highest_NQR_line_MHz": 3.34}, "Ni": {"Vzz_1e21_V_per_m2": 7.77, "asymmetry": 0.06, "isotope": "61Ni", "quadrupole_coupling_size_MHz": 30.4, "highest_NQR_line_MHz": 15.2}, "P1": {"Vzz_1e21_V_per_m2": 5.31, "asymmetry": 0.15}, "P2": {"Vzz_1e21_V_per_m2": 6.68, "asymmetry": 0.26}, "O1": {"Vzz_1e21_V_per_m2": 9.52, "asymmetry": 0.75, "isotope": "17O", "quadrupole_coupling_size_MHz": 5.89, "highest_NQR_line_MHz": 1.62}, "O2": {"Vzz_1e21_V_per_m2": 9.3, "asymmetry": 0.71, "isotope": "17O", "quadrupole_coupling_size_MHz": 5.76, "highest_NQR_line_MHz": 1.6}, "O3": {"Vzz_1e21_V_per_m2": 9.47, "asymmetry": 0.59, "isotope": "17O", "quadrupole_coupling_size_MHz": 5.86, "highest_NQR_line_MHz": 1.66}, "O4": {"Vzz_1e21_V_per_m2": 10.1, "asymmetry": 0.41, "isotope": "17O", "quadrupole_coupling_size_MHz": 6.24, "highest_NQR_line_MHz": 1.82}, "O5": {"Vzz_1e21_V_per_m2": 9.44, "asymmetry": 0.79, "isotope": "17O", "quadrupole_coupling_size_MHz": 5.84, "highest_NQR_line_MHz": 1.6}, "O6": {"Vzz_1e21_V_per_m2": 14.7, "asymmetry": 0.21, "isotope": "17O", "quadrupole_coupling_size_MHz": 9.12, "highest_NQR_line_MHz": 2.71}, "O7": {"Vzz_1e21_V_per_m2": 9.19, "asymmetry": 0.89, "isotope": "17O", "quadrupole_coupling_size_MHz": 5.69, "highest_NQR_line_MHz": 1.53}}}, "ground_state": {"method": "r²SCAN+U", "program": "our DFT code", "energy_above_hull_meV_per_atom": 16, "magnetic_order": "antiferromagnetic"}, "notes_on_the_results": {"notes": ["Where the asymmetry is near 1, Vzz's sign and axis say little.", "The remaining notes are on the crystal's structure and ground state.", "The crystal lies 16 meV per atom above another structure of this formula, one from the Materials Project in space group P2_1/c."]}, "run_times": {"this_property": ["Our DFT code, r²SCAN+U single point with electric field gradients (44 atoms, 90 k-points, spin-polarised): 2.8 min on 16 vCPUs (AMD EPYC)."]}}